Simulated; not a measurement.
{"formula": "LaSn", "space_group": "Cmmm", "property": "plasma frequency and Fermi velocity", "method": {"name": "r²SCAN", "program": "The DFT code and BoltzTraP2 26.3.1", "known_error": "In our tests on 28 metals, its plasma frequencies missed the measured ones by 13% in the median and were mostly too high, most of all in the magnets Fe and FeSn, at 1.7 and 2.6 times the measured."}, "notes": ["BoltzTraP2 interpolated the bands from 1934 irreducible k-points. The sums over the Fermi surface are at 300 K, without spin–orbit coupling. The plasma frequency is Drude's, unscreened. All electrons are taken to have one mean free path λ, which isn't calculated. Correlations that make electrons heavier are left out.", "These are the figures of the magnetic order that is given, and can change much with that order."], "caution": "The crystal's structure or ground state is in some doubt; see the notes after the results.", "values": {"plasma_frequency_eV": 3.35, "rms_fermi_velocity_1e5_m_per_s": 4.95, "resistivity_times_mean_free_path_1e-16_ohm_m2": 23.4, "lowest_plasma_frequency_eV": 3.06, "highest_plasma_frequency_eV": 3.56, "resistivity_times_mean_free_path_along_best_axis_1e-16_ohm_m2": 21.2, "resistivity_times_mean_free_path_along_worst_axis_1e-16_ohm_m2": 25.3}, "structure": {"cell": {"a": 7.378, "b": 9.182, "c": 3.544}, "sites": [["La", "4i", 0, 0.2233, 0], ["Sn", "4h", 0.2885, 0, 0.5]], "relaxed_in": "r²SCAN", "starting_structure": "a calculated one from the Alexandria database"}, "ground_state": {"method": "r²SCAN", "program": "dft", "energy_above_hull_meV_per_atom": 91, "magnetic_order": "antiferromagnetic"}, "notes_on_the_results": {"notes": ["The plasma frequency is 3.56 eV along a, 3.41 along c and 3.06 along b, with a root mean square of 3.35. On their own k-mesh, these sums have 0.53 states per eV and atom at the Fermi level.", "The resistivity times λ is 21.2 × 10⁻¹⁶ Ω m² along a, 24.3 along c and 25.3 along b, with a harmonic mean of 23.4.", "The remaining notes are on the crystal's structure and ground state.", "The crystal lies 91 meV per atom above another structure of this formula, in space group Cmcm.", "Only some starts reach its moments, and DFT often gives such a metal moments that the real one lacks, so this one's may not be real."]}, "run_times": {"this_property": ["r²SCAN single point with band energies, 8 runs (4 atoms, 1,782 k-points, spin-polarised): from 21 s (bands at 320 k-points) to 65 s (bands at 735 k-points) on 16 vCPUs, summing to 5.5 min.", "BoltzTraP2, band interpolation and Boltzmann transport, 4 runs (4 atoms, 8 bands): from 6 s (118 irreducible k-points) to 34 s (1,934 irreducible k-points) on 4 vCPUs (AMD EPYC), summing to 58 s.", "Together these used 92 vCPU-minutes."]}}